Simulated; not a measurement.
{"formula": "Mn3Al2Si3O12", "space_group": "Ia-3d", "property": "the elastic constants, and the bulk, shear and Young's moduli", "method": {"name": "small strains, starting from the crystal as relaxed in rev-vdW-DF2", "program": "VASP 6.6.1", "run_in": "rev-vdW-DF2", "as_run": ["VASP strained the relaxed crystal, in rev-vdW-DF2."], "in_general": "The cell is strained slightly along each independent direction, its atoms are relaxed, and the elastic constants are read from the stresses, in the ground state's own method and magnetic order. The moduli are Hill's means for a dense polycrystal at 0 K. They say how a perfect crystal gives at first, and nothing of when it yields or breaks. Our DFT code, VASP or ABINIT gives the forces and stresses, and our own scripts fit the constants to them. Outside our DFT code they also relax the atoms, and they correct VASP's stress for its cutoff."}, "notes": ["VASP strained the relaxed crystal, in rev-vdW-DF2."], "structure": {"cell": {"a": 11.664}, "sites": [["Mn", "24c", 0.125, 0, 0.25], ["Al", "16a", 0, 0, 0], ["Si", "24d", 0.375, 0, 0.25], ["O", "96h", 0.0345, 0.0482, 0.6522]], "relaxed_in": "rev-vdW-DF2", "starting_structure": "a measured one from the Crystallography Open Database"}, "values": {"bulk_modulus_in_GPa": 166, "shear_modulus_in_GPa": 84, "Young's_modulus_in_GPa": 216}, "notes_on_the_results": {"notes": ["Elastic constants in GPa (atoms relaxed under strains of about 1%, averaged over magnetic domains): C₁₁ = 283, C₁₂ = 107, C₄₄ = 81.2.", "A polycrystal, by Hill's mean: bulk modulus 166 GPa, shear modulus 84.0 GPa, Young's modulus 216 GPa, Poisson's ratio 0.28."]}, "run_times": {"this_calculation": ["The learned potential PET-OMat, finite-difference Hessian to precondition DFT's relaxation, 5 runs (80 atoms): 30 to 68 s each on 4 vCPUs (AMD EPYC), summing to 4.2 min.", "VASP, rev-vdW-DF2 relaxation in a fixed cell for the elastic constants, 5 runs (80 atoms, 3×3×3 k-mesh, spin-polarised): from 42 min (3 steps) to 2.6 h (4 steps) on 32 vCPUs (AMD EPYC), summing to 8.9 h.", "Together these used 285 vCPU-hours."]}}